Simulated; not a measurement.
{"reaction": "Mo(CO)5(OH2) → Mo(CO)5 + H2O", "what": "Loss of OH2 from aquapentacarbonylmolybdenum as a neutral molecule, in the gas", "ligands": {"CO": "carbonyl", "OH2": "aqua"}, "about": "Each species is calculated as one uncharged molecule in vacuum, in its lowest form found, whatever its form in a real solid, liquid or vapour. Molecules are chosen to fill series, and some have never been made.", "series": ["Loss of OH2 from M(CO)5(OH2) as a neutral molecule, in the gas", "Loss of L from Mo(CO)5L as a neutral molecule, in the gas"], "method": {"program": "The DFT code, in Gaussian basis sets, with all electrons and scalar relativity (X2C).", "structures": "Shapes, conformers and spins were searched with the learned potential OrbMol-v2. The lowest few of each spin were then relaxed in PBE0-D3(BJ), which also gave the harmonic vibrations. That used x2c-TZVPPall on C and H, and the energies' basis on other atoms.", "energies": "Single points on those structures, each with a search for lower electronic states, in x2c-TZVPPall (quadruple zeta from K on) with added diffuse functions, and with no counterpoise correction. Open shells are unrestricted, and so is a singlet where that lowers it. Each species has the spin that is lowest in ωB97M-V, which is the main method. ωB97M(2) is a double hybrid. Its second-order term can fail badly for a partly filled d shell, above all in the first row.", "CCSD(T)": "On restricted Hartree–Fock orbitals, in x2c-TZVPPall, plus MP2's change on going to x2c-QZVPPall with added diffuse functions. Hf to Hg instead have cc-pwCVTZ-PP and cc-pwCVQZ-PP, with core potentials. The valence is correlated, with any shells just under it, and the rest is frozen. It isn't extrapolated to a complete basis.", "thermal_terms": "An ideal gas at 1 bar, of rigid rotors with PBE0-D3(BJ)'s unscaled harmonic vibrations. The entropy of modes under about 100 cm⁻¹ is damped by Grimme's formula. Only one conformer counts, so entropies and free energies of floppy molecules are rough. All the methods share these terms, and the spin–orbit shift.", "charges_and_bond_orders": "Intrinsic charges and spin populations come from the DFT code's own form of intrinsic atomic orbitals, and bond orders are Wiberg–Mayer indices in similar orbitals.", "spin_orbit_coupling": "Its shift is that of self-consistent two-component PBE0, in a triple-zeta basis with spin–orbit core potentials on heavy atoms. A light degenerate radical has its first-order lowering instead, and a free F, Cl or Br atom has its hydride's shift plus that lowering (an atom's from the DFT code's built-in PBE atom)."}, "check_against_measurements": "On 25 measured binding enthalpies of neutral ligands (mostly CO on transition metals, and amines and ethers on group 13), ωB97M-V is off by a mean of 13 kJ/mol (12%), and misses the marks that were set beforehand. Its changes between like molecules are 52% off, and 23 of the 27 clear ones have the right sign. The other methods' mean errors are PBE0-D3(BJ) 14% (a miss), r²SCAN-D4 17% (a miss), ωB97M(2) 27% (a miss), CCSD(T) 9.9% on 18. CCSD(T)'s leaves out 2 cases with a free Cu atom or opposed spins, withheld by a rule made after this check showed that such values can be far off.", "check_of_the_search": "Of 139 random reactions that were searched again, with 2.5 times the effort and other random starts, 0 of 263 species and 2 of 32 saddles came out over 4 kJ/mol lower. The largest fall in a barrier was 41 kJ/mol (13%). The reaction enthalpies moved by a mean of 0.1 kJ/mol (0.04%). That leaves out 1 whose repeat hadn't ended.", "products_less_reactants": {"enthalpy_at_298_K_kJ_per_mol": {"ωB97M-V": 73.5, "PBE0-D3(BJ)": 73.6, "r²SCAN-D4": 78.9, "ωB97M(2)": 79.0, "CCSD(T)": 76.6}, "agreement": "The 5 values agree on its sign. They span 5 kJ/mol, or 7% of ωB97M-V's.", "its_parts_kJ_per_mol": {"ωB97M-V electronic energy": 80.8, "spin–orbit shift": -0.1, "PBE0-D3(BJ) zero-point energy": -8.6, "heating to 298 K": 1.4}, "PBE0-D3(BJ)_entropy_at_298_K_J_per_mol_K": 117, "ωB97M-V_Gibbs_energy_at_1_bar_kJ_per_mol": {"298 K": 39, "500 K": 14, "700 K": -11}, "D3(BJ)_dispersion's_part_of_PBE0's_value_kJ_per_mol": 8.5}, "the_broken_bond_in_PBE0-D3(BJ)": {"ligand": "OH2", "distances_Å": {"Mo–O": 2.359}, "bond_order": 0.19, "relaxed_force_constant_N_per_m": 72, "ligand's_intrinsic_charge_e": 0.12, "ligand's_Bader_charge_e": 0.05, "electronic_energy_to_part_the_unrelaxed_fragments_kJ_per_mol": 82, "their_relaxation_afterwards_kJ_per_mol": {"the rest": -1, "the ligand": 0}}, "ceilings_on_the_rate": {"method": "A rough ceiling, as no path was searched: the equilibrium constant, times the rate at which the two products would rejoin if every collision of hard spheres 5 Å across did so, and at most kT/h. A barrier to rejoining, a change of spin or the need to line up makes the real rate lower, perhaps by powers of ten. It's the forward rate alone, in the high-pressure limit, so a small molecule at a reactor's pressure can be far slower, and a surface far faster. The rates aren't checked against measurements, and an error of 10 kJ/mol changes one 8-fold at 300 °C. The methods share their entropies, whose error can be tenfold too, and isn't in the spread.", "200 °C": {"log10_of_the_rate_per_s": {"ωB97M-V": 8.1, "PBE0-D3(BJ)": 8.1, "r²SCAN-D4": 7.5, "ωB97M(2)": 7.5, "CCSD(T)": 7.8}, "spread_across_methods_in_powers_of_ten": 0.6, "in_ωB97M-V": {"set_by": "the products' parting", "ΔH_kJ_per_mol": 72, "log10_of_the_prefactor_of_exp(−ΔH/RT)_per_s": 16.0}}, "300 °C": {"log10_of_the_rate_per_s": {"ωB97M-V": 9.5, "PBE0-D3(BJ)": 9.5, "r²SCAN-D4": 9.0, "ωB97M(2)": 9.0, "CCSD(T)": 9.2}, "spread_across_methods_in_powers_of_ten": 0.5, "in_ωB97M-V": {"set_by": "the products' parting", "ΔH_kJ_per_mol": 70, "log10_of_the_prefactor_of_exp(−ΔH/RT)_per_s": 15.9}}, "400 °C": {"log10_of_the_rate_per_s": {"ωB97M-V": 10.5, "PBE0-D3(BJ)": 10.5, "r²SCAN-D4": 10.1, "ωB97M(2)": 10.1, "CCSD(T)": 10.2}, "spread_across_methods_in_powers_of_ten": 0.4, "in_ωB97M-V": {"set_by": "the products' parting", "ΔH_kJ_per_mol": 69, "log10_of_the_prefactor_of_exp(−ΔH/RT)_per_s": 15.8}}}, "species": [{"species": "Mo(CO)5(OH2)", "name": "aquapentacarbonylmolybdenum", "formula": "C5H2MoO6", "spin": "singlet", "spins_tried": ["singlet", "triplet", "quintet"], "starts_relaxed": {"by the learned potential": 34, "by DFT, until clearly higher": 3}, "in_PBE0-D3(BJ)": {"bonds_to_the_centre": [{"ligand": "CO", "count": 1, "distances_Å": {"Mo–C": 1.949}, "bond_order": 1.13, "relaxed_force_constant_N_per_m": 312, "ligand's_intrinsic_charge_e": -0.08}, {"ligand": "CO", "count": 2, "distances_Å": {"Mo–C": 2.048}, "bond_order": 0.81, "relaxed_force_constant_N_per_m": 192, "ligand's_intrinsic_charge_e": -0.06}, {"ligand": "CO", "count": 2, "distances_Å": {"Mo–C": 2.037}, "bond_order": 0.84, "relaxed_force_constant_N_per_m": 204, "ligand's_intrinsic_charge_e": -0.08}, {"ligand": "OH2", "count": 1, "distances_Å": {"Mo–O": 2.359}, "bond_order": 0.19, "relaxed_force_constant_N_per_m": 72, "ligand's_intrinsic_charge_e": 0.12}], "angles_degrees": {"C–Mo–C": [88, 90, 175, 176], "C–Mo–O": [91, 93, 179]}, "centre's_charge_e": {"intrinsic": 0.25, "Bader": 1.34}, "dipole_moment_D": 5.75, "highest_filled_level_eV": -6.41, "orbital_gap_eV": 4.09, "zero_point_energy_kJ_per_mol": 174.3, "entropy_at_298_K_J_per_mol_K": 513, "strongest_harmonic_infrared_bands_[cm⁻¹,km/mol]": [[382, 161], [408, 136], [2038, 978], [2060, 4581], [3952, 112]], "atoms_Å": "Mo 0.000 0.000 0.000; C -0.809 0.949 -1.497; O -1.284 1.506 -2.381; C -0.182 1.716 1.103; O -0.313 2.704 1.654; C -1.885 -0.554 0.567; O -2.963 -0.823 0.821; C 1.810 0.633 -0.691; O 2.786 1.019 -1.137; C 0.125 -1.633 -1.210; O 0.167 -2.506 -1.944; O 0.952 -1.126 1.842; H 0.751 -2.063 1.881; H 1.906 -1.053 1.906"}}, {"species": "Mo(CO)5", "name": "pentacarbonylmolybdenum", "formula": "C5MoO5", "spin": "singlet", "spins_tried": ["singlet", "triplet", "quintet"], "starts_relaxed": {"by the learned potential": 42, "by DFT, until clearly higher": 4}, "in_PBE0-D3(BJ)": {"bonds_to_the_centre": [{"ligand": "CO", "count": 4, "distances_Å": {"Mo–C": 2.046}, "bond_order": 0.82, "relaxed_force_constant_N_per_m": 198, "ligand's_intrinsic_charge_e": -0.05}, {"ligand": "CO", "count": 1, "distances_Å": {"Mo–C": 1.924}, "bond_order": 1.24, "relaxed_force_constant_N_per_m": 331, "ligand's_intrinsic_charge_e": -0.04}], "angles_degrees": {"C–Mo–C": [88, 90, 177]}, "centre's_charge_e": {"intrinsic": 0.24, "Bader": 1.26}, "dipole_moment_D": 2.69, "highest_filled_level_eV": -7.0, "orbital_gap_eV": 3.77, "zero_point_energy_kJ_per_mol": 109.0, "entropy_at_298_K_J_per_mol_K": 441, "strongest_harmonic_infrared_bands_[cm⁻¹,km/mol]": [[390, 134], [609, 67], [637, 66], [2043, 948], [2081, 4539]], "atoms_Å": "Mo 0.000 0.000 0.000; C 1.717 0.763 -0.808; O 2.634 1.202 -1.319; C -0.893 0.400 -1.657; O -1.426 0.639 -2.645; C -1.771 -0.740 0.709; O -2.786 -1.134 1.038; C -0.516 1.865 0.662; O -0.837 2.914 0.965; C 0.463 -1.842 -0.761; O 0.684 -2.846 -1.246"}}, {"species": "H2O", "name": "water", "formula": "H2O", "smiles": "O", "spin": "singlet"}], "run_times": ["search over shapes, conformers and spins, with the learned potential OrbMol-v2, 3 runs (3 to 14 atoms): 13 to 89 s each on 4 vCPUs (AMD EPYC, Intel Xeon).", "PBE0-D3(BJ) relaxations and vibrations, in the DFT code, 2 runs (11 to 14 atoms): 749 to 1,331 s each on 8 vCPUs (AMD EPYC).", "single points in four functionals, with PBE0's charges and bond orders, in the DFT code, 2 runs (11 to 14 atoms): 145 to 157 s each on 8 vCPUs (AMD EPYC).", "PBE0-D3(BJ) relaxations and vibrations, in the DFT code (3 atoms): 7 s on 4 vCPUs (AMD EPYC).", "single points in four functionals, with PBE0's charges and bond orders, in the DFT code (3 atoms): 13 s on 4 vCPUs (AMD EPYC).", "PBE0 single points without and with spin–orbit coupling, in the DFT code (14 atoms): 13 s on 8 vCPUs (AMD EPYC).", "CCSD(T) in a triple-zeta basis, and MP2 in a quadruple-zeta one, in the DFT code, 2 runs (11 to 14 atoms): 331 to 613 s each on 16 vCPUs (AMD EPYC).", "PBE0 single points without and with spin–orbit coupling, in the DFT code, 2 runs (3 to 11 atoms): 3 to 14 s each on 4 vCPUs (AMD EPYC).", "CCSD(T) in a triple-zeta basis, and MP2 in a quadruple-zeta one, in the DFT code (3 atoms): 3 s on 4 vCPUs (AMD EPYC).", "PBE0-D3(BJ) single points of the two unrelaxed fragments, in the DFT code (11 atoms): 16 s on 4 vCPUs (AMD EPYC)."]}